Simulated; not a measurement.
{"formula": "CuNi(CN)4", "space_group": "Cmcm", "property": "electric field gradients and quadrupole couplings", "method": {"name": "r²SCAN+rVV10", "program": "our DFT code", "known_error": "In our tests on 74 crystals, none a known magnet or with a U, 83 quadrupole couplings lay typically 10% from the measured ones, but small ones can be far off, and in four salts with nearly degenerate d orbitals Fe's Mössbauer splittings were mostly 1.6 to 3 times too large."}, "notes": ["The gradients are for atoms at rest. Vzz is the tensor's principal value of largest size. A coupling is the size of eQVzz/h, for the isotope's tabulated quadrupole moment Q (Stone, IAEA, INDC(NDS)-0833, 2021). A site's number counts its element's sites in the structure's order.", "The gradient at Ni is less sure than the known error says. In our repeats of gradients over 0.3 × 10²¹ V/m² that passed our other checks, our DFT code's and VASP's sizes differed by over a quarter at 17 of 48 sites of Ni and 12 of 44 of Ir, against 4% of all others.", "The gradients are those of the magnetic state, whose order, uneven filling of the orbitals or slight distortion can give a site a gradient or an asymmetry that the structure's symmetry forbids. Where it makes a site's atoms differ, the largest is given. An NQR line leaves out the hyperfine field of that order, which would split it.", "The remaining notes are on the crystal's structure and ground state.", "Without a U, the gap in r²SCAN+rVV10 of a compound with moments on an open d shell can be several times too narrow.", "r²SCAN+rVV10 can choose the wrong magnetic order, or give one to a crystal that really has none."], "structure": {"cell": {"a": 9.813, "b": 9.863, "c": 5.981}, "sites": [["Cu", "4c", 0, 0.1126, 0.25], ["Ni", "4c", 0, 0.612, 0.25], ["C", "4c", 0, 0.4266, 0.25], ["C", "4c", 0, 0.7977, 0.25], ["C", "8g", 0.1867, 0.6124, 0.25], ["N", "4c", 0, 0.3091, 0.25], ["N", "4c", 0, 0.9154, 0.25], ["N", "8g", 0.1954, 0.1127, 0.25]], "relaxed_in": "r²SCAN+rVV10", "starting_structure": "a calculated one from the Materials Cloud three-dimensional crystals database, as copied in the data set Massive Atomic Diversity"}, "values": {"sites": {"Cu": {"Vzz_1e21_V_per_m2": -6.07, "asymmetry": 0.27, "Vzz_axis": "along c", "isotope": "63Cu", "quadrupole_coupling_size_MHz": 32.3, "highest_NQR_line_MHz": 16.3}, "Ni": {"Vzz_1e21_V_per_m2": -6.66, "asymmetry": 0.27, "isotope": "61Ni", "quadrupole_coupling_size_MHz": 26.1, "highest_NQR_line_MHz": 13.2}, "C1": {"Vzz_1e21_V_per_m2": -5.49, "asymmetry": 0.06}, "C2": {"Vzz_1e21_V_per_m2": -5.66, "asymmetry": 0.08}, "C3": {"Vzz_1e21_V_per_m2": -5.41, "asymmetry": 0.01}, "N1": {"Vzz_1e21_V_per_m2": -4.27, "asymmetry": 0.41, "isotope": "14N", "quadrupole_coupling_size_MHz": 2.11, "highest_NQR_line_MHz": 1.8}, "N2": {"Vzz_1e21_V_per_m2": -4.35, "asymmetry": 0.47, "isotope": "14N", "quadrupole_coupling_size_MHz": 2.15, "highest_NQR_line_MHz": 1.87}, "N3": {"Vzz_1e21_V_per_m2": -4.11, "asymmetry": 0.32, "isotope": "14N", "quadrupole_coupling_size_MHz": 2.03, "highest_NQR_line_MHz": 1.69}}}, "ground_state": {"method": "r²SCAN+rVV10", "program": "our DFT code", "energy_above_hull_meV_per_atom": 406, "magnetic_order": "antiferromagnetic"}, "notes_on_the_results": {"notes": ["By Löwdin's projections, Cu's d orbitals hold 9.25 electrons, and dxy + dx²−y² − (dxz + dyz)/2 − dz² is −0.61, with z along the axis of Vzz. These counts move charge from anions to cations, so they compare only between sites with like neighbours, and to about 0.03 electron. A positive imbalance makes Vzz more positive, but uneven p orbitals, which aren't counted, often outweigh it."]}, "run_times": {"this_property": ["Our DFT code, r²SCAN+rVV10 single point with electric field gradients (40 atoms, 64 k-points, spin-polarised): 82 s on 16 vCPUs (AMD EPYC).", "Our DFT code, r²SCAN+rVV10 single point (40 atoms, 64 k-points, spin-polarised): 1.7 min on 16 vCPUs (AMD EPYC).", "Together these used 49 vCPU-minutes."]}}